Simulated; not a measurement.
{"series": "A metal's adatom takes a ligand from the terrace and desorbs (the metal and its face: Mo on Mo(110); the atoms of that element that it already has: 0; its other ligands, which are O atoms: 2; the atoms of that element on the cell's terrace: 1)", "what_changes": "the element that it takes", "about": "These values are gathered from the members' own records, and the series may have further members that aren't given here. A pair of members is compared in the methods that have both. The methods disagree on it if two put it in opposite orders, each by more than any stated margin, and it's otherwise too close to tell if one is within that margin. Signs are counted likewise. A percentage is null where the mean size is within the margin. Agreement between methods doesn't show that they're right.", "quantities": [{"quantity": "the reaction energy of the ligand's uptake, to the lowest adsorbed product found, in eV", "methods_and_checks": ["Plane-wave PAW DFT on slabs in the DFT code, with no zero-point terms. A learned potential proposed the structures, r²SCAN+rVV10 converged them, and any other method is a single point on those. This sort of step hasn't been checked against measurements. In a related check of 14 measured bonds of H, O, Cl and I atoms to metals, r²SCAN+rVV10 overbound by a mean 12% (28% in the four with a halogen), where RPBE erred by 5%. RPBE has no dispersion term, so can put a state that dispersion binds, as it does a large adsorbed molecule, far too high. The methods' agreement is therefore also counted without it."], "members": [{"member": "F", "note": "Its own record lists a doubt. It counts from a form of the surface 0.12 eV below the prepared one. One of its adsorbed product's ligands still sits in a hollow of the terrace.", "r²SCAN+rVV10": 0.09, "rev-vdW-DF2": 0.01, "RPBE": -0.23}, {"member": "Cl", "note": "Its own record lists a doubt. One of its adsorbed product's ligands still sits in a hollow of the terrace.", "r²SCAN+rVV10": 0.53, "rev-vdW-DF2": 0.54, "RPBE": 0.41}], "agreement": {"margin": 0.03, "all methods but RPBE": {"on_each_member's_sign": {"agree": 1, "disagree": 0, "too_close_to_tell": 1}, "on_each_pair's_order": {"agree": 1, "disagree": 0}}, "all methods": {"on_each_member's_sign": {"agree": 1, "disagree": 1}, "on_each_pair's_order": {"agree": 1, "disagree": 0}}, "rev-vdW-DF2 against r²SCAN+rVV10": {"on_each_member's_sign": {"agree": 1, "disagree": 0, "too_close_to_tell": 1}, "on_each_pair's_order": {"agree": 1, "disagree": 0}, "mean_difference": -0.035, "mean_absolute_difference_as_percent_of_the_mean_size": 14.5, "mean_absolute_difference_in_changes_between_members_as_percent_of_their_mean_size": 20.5}, "RPBE against r²SCAN+rVV10": {"on_each_member's_sign": {"agree": 1, "disagree": 1}, "on_each_pair's_order": {"agree": 1, "disagree": 0}, "mean_difference": -0.22, "mean_absolute_difference_as_percent_of_the_mean_size": 71.0, "mean_absolute_difference_in_changes_between_members_as_percent_of_their_mean_size": 45.5}}}, {"quantity": "the desorption energy of the lowest adsorbed product found, in eV", "methods_and_checks": ["Plane-wave PAW DFT on slabs in the DFT code, with no zero-point terms. A learned potential proposed the structures, r²SCAN+rVV10 converged them, and any other method is a single point on those. This sort of step hasn't been checked against measurements. In a related check of 14 measured bonds of H, O, Cl and I atoms to metals, r²SCAN+rVV10 overbound by a mean 12% (28% in the four with a halogen), where RPBE erred by 5%. RPBE has no dispersion term, so can put a state that dispersion binds, as it does a large adsorbed molecule, far too high. The methods' agreement is therefore also counted without it."], "members": [{"member": "F", "note": "Its own record lists a doubt. One of its adsorbed product's ligands still sits in a hollow of the terrace.", "r²SCAN+rVV10": 5.7, "rev-vdW-DF2": 5.31, "RPBE": 3.8}, {"member": "Cl", "note": "Its own record lists a doubt. One of its adsorbed product's ligands still sits in a hollow of the terrace.", "r²SCAN+rVV10": 5.95, "rev-vdW-DF2": 5.51, "RPBE": 3.75}], "agreement": {"margin": 0.03, "all methods but RPBE": {"on_each_member's_sign": {"agree": 2, "disagree": 0}, "on_each_pair's_order": {"agree": 1, "disagree": 0}}, "all methods": {"on_each_member's_sign": {"agree": 2, "disagree": 0}, "on_each_pair's_order": {"agree": 0, "disagree": 1}}, "rev-vdW-DF2 against r²SCAN+rVV10": {"on_each_member's_sign": {"agree": 2, "disagree": 0}, "on_each_pair's_order": {"agree": 1, "disagree": 0}, "mean_difference": -0.415, "mean_absolute_difference_as_percent_of_the_mean_size": 7.1, "mean_absolute_difference_in_changes_between_members_as_percent_of_their_mean_size": 20.0}, "RPBE against r²SCAN+rVV10": {"on_each_member's_sign": {"agree": 2, "disagree": 0}, "on_each_pair's_order": {"agree": 0, "disagree": 1}, "mean_difference": -2.05, "mean_absolute_difference_as_percent_of_the_mean_size": 35.2, "mean_absolute_difference_in_changes_between_members_as_percent_of_their_mean_size": 120.0}}}, {"quantity": "the reaction energy, to the product in the gas, in eV", "methods_and_checks": ["Plane-wave PAW DFT on slabs in the DFT code, with no zero-point terms. A learned potential proposed the structures, r²SCAN+rVV10 converged them, and any other method is a single point on those. This sort of step hasn't been checked against measurements. In a related check of 14 measured bonds of H, O, Cl and I atoms to metals, r²SCAN+rVV10 overbound by a mean 12% (28% in the four with a halogen), where RPBE erred by 5%. RPBE has no dispersion term, so can put a state that dispersion binds, as it does a large adsorbed molecule, far too high. The methods' agreement is therefore also counted without it."], "members": [{"member": "F", "note": "Its own record lists a doubt. It counts from a form of the surface 0.12 eV below the prepared one. One of its adsorbed product's ligands still sits in a hollow of the terrace.", "r²SCAN+rVV10": 5.79, "rev-vdW-DF2": 5.31, "RPBE": 3.57}, {"member": "Cl", "note": "Its own record lists a doubt. One of its adsorbed product's ligands still sits in a hollow of the terrace.", "r²SCAN+rVV10": 6.48, "rev-vdW-DF2": 6.05, "RPBE": 4.17}], "agreement": {"margin": 0.03, "all methods but RPBE": {"on_each_member's_sign": {"agree": 2, "disagree": 0}, "on_each_pair's_order": {"agree": 1, "disagree": 0}}, "all methods": {"on_each_member's_sign": {"agree": 2, "disagree": 0}, "on_each_pair's_order": {"agree": 1, "disagree": 0}}, "rev-vdW-DF2 against r²SCAN+rVV10": {"on_each_member's_sign": {"agree": 2, "disagree": 0}, "on_each_pair's_order": {"agree": 1, "disagree": 0}, "mean_difference": -0.455, "mean_absolute_difference_as_percent_of_the_mean_size": 7.4, "mean_absolute_difference_in_changes_between_members_as_percent_of_their_mean_size": 7.2}, "RPBE against r²SCAN+rVV10": {"on_each_member's_sign": {"agree": 2, "disagree": 0}, "on_each_pair's_order": {"agree": 1, "disagree": 0}, "mean_difference": -2.27, "mean_absolute_difference_as_percent_of_the_mean_size": 36.9, "mean_absolute_difference_in_changes_between_members_as_percent_of_their_mean_size": 13.0}}}]}